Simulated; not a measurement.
{"material": "amorphous Si₅₈Al₁₅B₁₄Sr₁₃ oxynitride with 36% N", "nominal_atomic_percent": {"Al": 6.09, "B": 5.69, "N": 21.38, "O": 38.0, "Si": 23.56, "Sr": 5.28}, "how_its_cells_were_made": "The learned potential PET-MAD-S 1.6 cooled 6 melts of about 100 atoms (starting temperature 3900 to 4400 K) at 110 to 120 K/ps, with its pressure corrected to DFT's, to 45% of their starting temperature, and then to 300 K in a few ps. VASP, in r²SCAN+rVV10 without spin, then relaxed each glass's atoms and volume at 0 K. Springs kept the hot anions from pairing. So fast a quench leaves more disorder than a real glass has, and the composition may really crystallise or unmix.", "cell": "Number 5 of 6. One cell's values scatter about the glass's.", "atoms_in_the_cell": {"Al": 6, "B": 6, "N": 22, "O": 38, "Si": 24, "Sr": 5}, "structure": {"method": "A learned potential's quench, last relaxed in r²SCAN+rVV10 by our DFT code.", "cubic_cell_side_angstrom": 10.826, "positions_angstrom": {"Al": [[9.1, 4.75, 0.55], [2.57, 0.82, 4.87], [2.37, 7.58, 1.81], [6.62, 3.56, 5.44], [7.65, 9.9, 6.48], [6.48, 0.99, 0.15]], "B": [[2.91, 3.48, 4.43], [10.21, 9.5, 6.16], [6.29, 1.99, 2.89], [0.67, 4.86, 4.3], [1.91, 6.65, 8.69], [8.38, 7.59, 10.04]], "N": [[3.59, 4.45, 3.55], [9.55, 6.73, 9.97], [1.08, 5.31, 3.01], [1.29, 1.3, 6.16], [0.29, 9.67, 7.3], [8.8, 5.73, 7.39], [0.69, 6.41, 8.11], [0.45, 7.6, 1.49], [4.73, 4.11, 10.77], [2.88, 5.64, 9.18], [8.65, 8.57, 0.23], [5.94, 1.82, 9.43], [7.86, 9.49, 2.8], [2.86, 5.87, 1.2], [10.48, 5.58, 5.0], [6.72, 2.19, 1.55], [1.54, 3.81, 4.86], [5.76, 5.22, 5.0], [10.25, 3.37, 6.64], [2.29, 2.98, 1.71], [6.1, 10.01, 0.61], [1.98, 10.72, 8.68]], "O": [[3.5, 2.32, 4.81], [3.29, 10.07, 5.11], [9.09, 1.7, 2.94], [3.22, 2.12, 9.69], [0.39, 8.96, 10.01], [3.54, 5.67, 6.59], [2.69, 8.03, 3.51], [9.25, 10.49, 6.02], [3.95, 0.57, 1.82], [5.96, 6.61, 7.27], [5.17, 6.48, 10.72], [6.36, 2.35, 6.63], [6.15, 0.82, 3.55], [8.29, 2.22, 8.33], [10.79, 1.6, 8.51], [1.77, 0.7, 3.25], [2.42, 8.0, 8.6], [1.78, 0.7, 0.49], [6.05, 3.12, 3.73], [5.9, 5.3, 2.18], [9.97, 4.14, 9.12], [8.18, 4.21, 5.2], [7.37, 7.51, 9.11], [10.43, 8.66, 5.13], [7.99, 8.18, 6.68], [4.52, 3.75, 8.13], [6.56, 9.72, 5.18], [4.02, 10.48, 10.28], [9.23, 2.98, 0.61], [8.31, 0.46, 0.59], [7.47, 5.03, 0.0], [0.08, 5.01, 0.55], [6.94, 10.79, 7.79], [3.5, 8.69, 1.03], [4.45, 7.71, 5.35], [9.22, 5.8, 2.1], [1.97, 3.64, 7.51], [5.05, 9.28, 3.18]], "Si": [[9.44, 4.75, 6.0], [8.44, 1.93, 1.55], [5.99, 5.13, 0.54], [4.68, 2.92, 9.55], [2.47, 4.56, 2.25], [4.43, 10.01, 1.06], [9.73, 2.81, 8.13], [1.06, 3.0, 6.27], [10.06, 5.77, 8.62], [0.83, 0.51, 7.57], [3.21, 4.63, 7.82], [5.25, 4.61, 3.5], [1.23, 9.17, 8.65], [3.89, 8.83, 4.27], [2.75, 0.58, 9.99], [2.47, 1.35, 1.92], [4.96, 6.29, 5.99], [3.75, 5.56, 10.65], [10.32, 8.0, 0.14], [7.57, 6.91, 7.56], [6.5, 10.06, 3.64], [6.82, 1.58, 7.98], [0.02, 5.96, 1.87], [7.73, 9.72, 1.14]], "Sr": [[1.44, 7.23, 5.67], [5.04, 8.48, 9.24], [10.24, 10.72, 3.64], [8.54, 7.17, 4.06], [0.88, 3.0, 10.54]]}}, "density": {"method": "The volume that VASP's r²SCAN+rVV10 gave after the learned potential's quench.", "known_error": "It was 4% from the measured density (root mean square) in 45 oxide glasses and dense films.", "g_per_cm3": 2.95}, "thermal_conductivity": {"method": "Calculated by the harmonic theory of Allen and Feldman, in r²SCAN+rVV10 without spin, by our plane-wave PAW DFT code. That relaxed the cell's atoms again at its volume, to 0.003 eV/Å, and found its force constants by perturbation theory, at 500 eV and Γ. They were interpolated to 4×4×4 wavevectors, with the long-ranged forces of the Born charges. A mode's diffusivity sums its couplings to the others by the heat flux, and we gave that sum's delta function a Gaussian's standard deviation of 1.6 meV, which is four spacings of the lower half of the modes. The modes have Bose–Einstein statistics, and the structure is frozen at every temperature. Anharmonicity, the long free paths of sound waves, any electrons' heat and a film's interfaces are left out.", "known_error": "It usually reads low, and it failed its check on films. For about 55 bulk oxide glasses at room temperature, it gave a median 0.8 of the measured value, and 0.65 to 1.1 for eight in ten. About a quarter of those were measured as diffusivities, which we multiplied by our own heat capacities. For 19 oxide and nitride films the median was 0.8 too, but that range was 0.5 to 1.6, and it predicted the changes between one laboratory's films no better than assuming none. In–Zn and In–Ga–Zn oxides read 0.45 to 0.75, and no oxide of Hf or Zr could be checked. Other temperatures are nearly unchecked, and the cold values can be much lower still, as Si₃N₄'s was at 100 K.", "at_300_k_w_per_m_k": 0.967, "along_x_y_and_z_at_300_k_w_per_m_k": [0.949, 1.02, 0.929], "by_temperature_w_per_m_k": {"100 K": 0.413, "150 K": 0.621, "200 K": 0.773, "250 K": 0.884, "300 K": 0.967, "400 K": 1.08, "500 K": 1.15, "600 K": 1.19}}, "dielectric_response": {"method": "Perturbation theory in r²SCAN+rVV10 by our DFT code, on a shifted 2×2×2 mesh, with the ions' part from the harmonic modes at Γ. One soft mode can dominate that part in a cell.", "known_error": "These weren't themselves checked against measurements. In 356 oxide cells both constants were a median 2% above those of a method in VASP, whose static constant erred by about 25% against measured oxides. That one was 1.6 to 1.8 times too high for five of nine films with much La or Zr, and only 0.4 to 0.6 of the four highest measured constants, those of Nb₂O₅, SrTa₂O₆, LaLuO₃ and a bismuth borate.", "electronic_dielectric_constant": 2.95, "static_dielectric_constant": 7.49, "mean_born_charges_e": {"Al": 2.76, "B": 2.02, "N": -2.16, "O": -1.84, "Si": 3.19, "Sr": 2.5}}, "run_times": ["r²SCAN+rVV10 relaxation, perturbation theory with a field and Allen–Feldman sums in our DFT code (101 atoms): 511 s on 16 vCPUs (AMD EPYC)."]}